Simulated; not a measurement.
{"formula": "Ir2CuB2", "space_group": "I4/mmm", "property": "electric field gradients and quadrupole couplings", "method": {"name": "r²SCAN", "program": "dft", "known_error": "These runs use's own PAW data, which differ from the ground state's."}, "notes": ["The gradients are for atoms at rest. Vzz is the tensor's principal value of largest size. A coupling is the size of eQVzz/h, for the isotope's tabulated quadrupole moment Q (Stone, IAEA, INDC(NDS)-0833, 2021).", "Spin–orbit coupling is left out, which can move the gradients at and beside Ir. In our tests it moved some heavy elements' by next to nothing, and Bi's in Bi₂Se₃ by over half."], "caution": "Some of these results are doubtful; see the notes after them.", "values": {"sites": {"Ir": {"Vzz_1e21_V_per_m2": -0.32, "asymmetry": 0.0, "Vzz_axis": "along c", "isotope": "191Ir", "quadrupole_coupling_size_MHz": 6.25, "highest_NQR_line_MHz": 3.13}, "Cu": {"Vzz_1e21_V_per_m2": 1.4, "asymmetry": 0.0, "isotope": "63Cu", "quadrupole_coupling_size_MHz": 7.43, "highest_NQR_line_MHz": 3.71}, "B": {"Vzz_1e21_V_per_m2": -1.27, "asymmetry": 0.0, "isotope": "11B", "quadrupole_coupling_size_MHz": 1.25, "highest_NQR_line_MHz": 0.625}}}, "structure": {"cell": {"a": 2.904, "c": 12.837}, "sites": [["Ir", "4e", 0, 0, 0.3714], ["Cu", "2a", 0, 0, 0], ["B", "4d", 0, 0.5, 0.25]], "relaxed_in": "r²SCAN", "starting_structure": "a calculated one from the Alexandria database"}, "ground_state": {"method": "r²SCAN", "program": "dft", "energy_above_hull_meV_per_atom": 33, "magnetic_order": "none"}, "notes_on_the_results": {"notes": ["At Ir, a coarser mesh of k-points changes the gradient by 19%.", "By Löwdin's projections in the DFT code, Ir's d orbitals hold 7.89 electrons, and dxy + dx²−y² − (dxz + dyz)/2 − dz² is +0.24, with z along the axis of Vzz. These counts move charge from anions to cations, so they compare only between sites with like neighbours, and to about 0.03 electron. A positive imbalance makes Vzz more positive, but uneven p orbitals, which aren't counted, often outweigh it.", "The gradient at Ir is less sure than the known error says.", "At Cu and B, a coarser mesh of k-points may change the gradient by up to a quarter, or by 0.04 × 10²¹ V/m² where it is small."]}, "run_times": {"this_property": ["r²SCAN single point with electric field gradients (5 atoms, 8,000 k-points): 23 s on 4 vCPUs (Intel Xeon).", "r²SCAN single point with electric field gradients on a coarser k-mesh as a check (5 atoms, 3,456 k-points): 8 s on 4 vCPUs (Intel Xeon).", "r²SCAN single point (5 atoms, 1,600 k-points): 10 s on 4 vCPUs (AMD EPYC).", "Together these used 2.7 vCPU-minutes."]}}